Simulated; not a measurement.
{"formula": "Li4Y3USe8", "space_group": "R-3m", "property": "magnetic ground state among collinear orders", "method": {"name": "r²SCAN", "program": "dft", "known_error": "On compounds of Ce, Yb and the actinides in our tests, it told rightly whether a magnet has a net moment or is an antiferromagnet in 29 of 41, and gave moments to 30 of 43 that have no magnetic order. Its competing phases and elements may have used any of our builds. Put on one zero, their energies agreed within 0.13 meV per atom in nine of ten, but about one magnetic run in fifty ended in another state."}, "notes": ["The moments are spins alone, and a site's is that within a sphere whose radius is about 0.4 of its atom's shortest bond.", "The values with spin–orbit coupling rest on a further run, with no atom moved and the spins started along c. All the others leave it out. A small change in an actinide's spin doesn't show that the coupling matters little.", "A partly filled 5f shell has several states in r²SCAN, and a calculation can end in one that is up to 0.1 eV per atom above the lowest, with another gap and another ranking of the magnetic orders.", "The moments on uranium are the spins alone, without the orbital moment, which opposes the spin and is usually as large or larger. The real moments on uranium, and their order, may be quite different, or they may vanish.", "r²SCAN puts the filled 5f levels of uranium too high and the empty ones too low, so the real gap may be much wider than r²SCAN's.", "The ground state's band edges weren't searched for again with spin–orbit coupling, so its gap with that may be too wide. The ground state's two gaps alone don't show whether spin–orbit coupling has inverted the bands."], "caution": "Some of these results are doubtful; see the notes after them.", "values": {"magnetic_order": "antiferromagnetic", "kind_of_order_is_decided_in_this_method": true, "net_moment_μB_per_formula_unit": 0.0, "site_moments_μB": {"U": [2.66, -2.66]}, "with_spin_orbit": {"sizes_of_spin_moments_μB": {"U": 2.46}}, "without_it_on_the_same_k_points": {"sizes_of_spin_moments_μB": {"U": 2.66}}, "list_of_orders": [{"order": "the ground state's order (spins opposed in 1/3 of the U–U pairs at 8.04 Å)", "energy_meV_per_magnetic_atom": -3.2}, {"order": "spins opposed in 2/3 of the U–U pairs at 8.04 Å", "energy_meV_per_magnetic_atom": -2.3}, {"order": "spins opposed in all of the U–U pairs at 8.04 Å", "energy_meV_per_magnetic_atom": 0.0}, {"order": "parallel spins", "energy_meV_per_magnetic_atom": 0}]}, "structure": {"cell": {"a": 8.192, "c": 19.524}, "sites": [["Li", "3a", 0, 0, 0], ["Li", "9e", 0.5, 0, 0], ["Y", "9d", 0.5, 0, 0.5], ["U", "3b", 0, 0, 0.5], ["Se", "6c", 0, 0, 0.2504], ["Se", "18h", 0.1633, 0.8367, 0.082]], "relaxed_in": "r²SCAN", "starting_structure": "a calculated one from the Alexandria database"}, "ground_state": {"method": "r²SCAN", "program": "dft", "energy_above_hull_meV_per_atom": 12}, "notes_on_the_results": {"notes": ["By their coarse meshes of k-points, the list's energies can be several meV off.", "Spins are opposed in 1/3 of the U–U pairs at 8.05 Å and in 2/3 at 8.19 Å. The spins form alternating (101) layers, 6.7 Å apart. With its spins parallel, the net moment is 3.00 μB per formula unit, which counts the spin outside the spheres too.", "This is the lowest state found from five collinear starts. The list's distances and energies, per U, are from rougher runs with fewer k-points, on the structure relaxed from parallel spins. With the two compared states relaxed and with the full k-points, this state lies 6.5 meV per U below parallel spins. The list leaves out the state without moments, which lies at +1891."]}}